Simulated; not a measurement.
{"formula": "MgZnSn2As4", "space_group": "I-4", "property": "Seebeck coefficient against doping and temperature", "of": {"carriers": "holes"}, "method": {"name": "Boltzmann equation at a constant relaxation time, on HSE06's bands with spin–orbit coupling, as our own script fitted them to its levels and r²SCAN's", "program": "The DFT code and BoltzTraP2 26.3.1", "known_error": "In our tests on 16 doped crystals with gaps under 1 eV in r²SCAN, it missed 66 measured coefficients by 20 μV/K in the median, and nine in ten by under 70."}, "notes": ["BoltzTraP2 interpolated the bands from 203 k-points that symmetry leaves distinct, and misses further points near the edges by about 1 meV.", "Each mass is that of one parabolic band with as many holes and the same conductivity or Seebeck coefficient.", "The values without an axis are for grains of all orientations side by side.", "While one sign of carrier conducts, the coefficient depends on how the relaxation time changes with energy, and not on its length. The second set of values has scattering in proportion to the density of states, which in doped crystals missed measurements by more, nearly always falling short, and sometimes had the wrong sign.", "Doping only moves the Fermi level in the static crystal's bands, which is crude at 10²¹ per cm³. Phonon drag and polarons are left out, and whether the crystal can be so doped or so heated isn't calculated."], "caution": "Some of these results are doubtful; see the notes after them.", "structure": {"cell": {"a": 5.942, "c": 11.848}, "sites": [["Mg", "2a", 0, 0, 0], ["Zn", "2c", 0, 0.5, 0.25], ["Sn", "2b", 0, 0, 0.5], ["Sn", "2d", 0, 0.5, 0.75], ["As", "8g", 0.2376, 0.2593, 0.1288]], "relaxed_in": "r²SCAN+rVV10", "starting_structure": "a calculated one from the Open Quantum Materials Database"}, "values": {"net_doping_per_cm3": [1e+18, 1e+19, 1e+20, 1e+21], "seebeck_coefficient_microvolt_per_K": {"300 K": [449, 259, 106, 41], "600 K": [563, 367, 190, 78], "900 K": [620, 439, 252, 110]}, "seebeck_coefficient_with_scattering_by_density_of_states_microvolt_per_K": {"300 K": [361, 184, 55, 19], "600 K": [477, 284, 116, 37], "900 K": [189, 344, 168, 53]}, "seebeck_coefficient_by_axis_microvolt_per_K": {"a": {"300 K": [451, 259, 105, 42], "600 K": [563, 367, 190, 80], "900 K": [620, 440, 253, 111]}, "c": {"300 K": [446, 258, 107, 38], "600 K": [563, 368, 190, 75], "900 K": [619, 438, 250, 107]}}, "conductivity_over_relaxation_time_1e18_per_ohm_m_s": {"300 K": [0.06, 0.59, 5.4, 46], "600 K": [0.054, 0.54, 5.2, 46], "900 K": [0.051, 0.51, 4.9, 45]}, "conductivity_over_relaxation_time_by_axis_1e18_per_ohm_m_s": {"a": {"300 K": [0.06, 0.59, 5.4, 46], "600 K": [0.054, 0.54, 5.1, 46], "900 K": [0.051, 0.5, 4.9, 45]}, "c": {"300 K": [0.061, 0.59, 5.5, 45], "600 K": [0.055, 0.54, 5.2, 45], "900 K": [0.052, 0.51, 5.0, 44]}}, "undoped_seebeck_coefficient_microvolt_per_K": {"600 K": -551, "900 K": -354}, "undoped_seebeck_coefficient_with_scattering_by_density_of_states_microvolt_per_K": {"600 K": -766, "900 K": -502}, "undoped_seebeck_coefficient_by_axis_microvolt_per_K": {"a": {"600 K": -555, "900 K": -360}, "c": {"600 K": -542, "900 K": -342}}, "undoped_conductivity_over_relaxation_time_1e18_per_ohm_m_s": {"600 K": 0.00038, "900 K": 0.014}, "undoped_conductivity_over_relaxation_time_by_axis_1e18_per_ohm_m_s": {"a": {"600 K": 0.00039, "900 K": 0.015}, "c": {"600 K": 0.00038, "900 K": 0.014}}, "undoped_carriers_of_each_sign_per_cm3": {"600 K": 1000000000000000.0, "900 K": 4.6e+16}, "fermi_level_below_the_valence_band_top_eV": {"300 K": [-0.06, 0.0, 0.1, 0.35], "600 K": [-0.19, -0.07, 0.07, 0.34], "900 K": [-0.35, -0.17, 0.03, 0.32]}, "conductivity_mass_in_electron_masses": {"300 K": [0.47, 0.48, 0.52, 0.61], "600 K": [0.52, 0.52, 0.55, 0.62], "900 K": [0.56, 0.56, 0.57, 0.63]}, "seebeck_mass_in_electron_masses": {"300 K": [0.71, 0.73, 0.83, 1.4], "600 K": [0.86, 0.87, 0.95, 1.4], "900 K": [1.0, 1.0, 1.1, 1.3]}, "highest_power_factor_over_relaxation_time_1e10_W_per_m_K2_s": {"300 K": 7.7, "600 K": 28, "900 K": 54}, "doping_at_that_power_factor_per_cm3": {"300 K": 1e+21, "600 K": 1e+21, "900 K": 1e+21}, "seebeck_coefficient_at_that_power_factor_microvolt_per_K": {"300 K": 41, "600 K": 78, "900 K": 110}, "with_a_coefficient_of_at_least_100_microvolt_per_K": {"highest_power_factor_over_relaxation_time_1e10_W_per_m_K2_s": {"300 K": 6.1, "600 K": 26}, "doping_at_that_power_factor_per_cm3": {"300 K": 1e+20, "600 K": 6e+20}, "seebeck_coefficient_at_that_power_factor_microvolt_per_K": {"300 K": 100, "600 K": 100}}, "gap_of_these_bands_eV": 0.93}, "ground_state": {"method": "r²SCAN+rVV10", "program": "dft", "energy_above_hull_meV_per_atom": 8, "magnetic_order": "none"}, "notes_on_the_results": {"notes": ["The bands are r²SCAN's, corrected by a fit to HSE06's own levels at 41 k-points. Near the edges the fit misses a point that is left out of it by about 1 meV, on average.", "The bands have a gap of 0.93 eV, against a gap of 0.57 eV in r²SCAN with spin–orbit coupling. HSE06 was made self-consistent on a thin k-mesh, which can widen a narrow gap by about 0.05 eV.", "Within 0.3 eV of their top, the valence bands have maxima at Γ (one valley) and at Γ (one valley, 0.02 eV lower).", "The undoped crystal's own electrons and holes change the coefficient by 10 μV/K or more up to 10¹⁸ per cm³ at 900 K, and the second set's often at heavier doping and lower temperature too. Those values hang on the gap, and on giving electrons and holes the same relaxation time.", "The undoped values hang on the gap, and the coefficient above all on the assumption that electrons and holes have the same relaxation time. At 600 and 900 K they hold only for a perfect crystal, since a real one's defects can outnumber so few carriers. At 600 K the coefficient can be tens of μV/K off, since the sums count no state over 18 kT from the Fermi level. At 300 K the gap is too wide for the sums to give them.", "The highest power factor is sought among the dopings of 10¹⁷ to 10²¹ per cm³ that give the coefficient the carriers' own sign, and leave the Fermi level within 0.5 eV of the gap. At 300, 600 and 900 K it is still rising at one of those limits. At 300 and 600 K its coefficient is under 100 μV/K in size, so the carriers' own conduction of heat would leave a poor thermoelectric.", "The remaining notes are on the crystal's structure and ground state.", "At its size, the gap in r²SCAN+rVV10 is typically 20 to 40% too narrow, by our tests, and can be under half the real one."]}, "run_times": {"this_property": ["r²SCAN single point, 2 runs (8 atoms): 8 s (4×4×4 k-mesh) and 13 s (200 k-points) on 4 vCPUs.", "r²SCAN single point with band energies, 2 runs (8 atoms, 128 k-points): 11 s (bands at 3 k-points) and 29 s (bands at 97 k-points) on 4 vCPUs (AMD EPYC).", "r²SCAN+SOC single point with band energies, 5 runs (8 atoms, 5×5×5 k-mesh): from 12 s (bands at 5 k-points) to 38 s (bands at 91 k-points) on 16 vCPUs (AMD EPYC), summing to 2.1 min.", "Gaussian-process model of a hybrid's correction to the bands, 3 runs: 1 s each on 4 vCPUs (AMD EPYC), summing to 3 s.", "HSE06+SOC single point with band energies, 2 runs (8 atoms, 16 k-points, light settings): 3.4 min (bands at 16 k-points) and 4.1 min (bands at 20 k-points) on 16 vCPUs (AMD EPYC).", "BoltzTraP2, band interpolation and Boltzmann transport (8 atoms, 14 bands, 203 irreducible k-points): 11 s on 4 vCPUs (AMD EPYC).", "BoltzTraP2, band interpolation and search for valleys (8 atoms, 14 bands, 203 irreducible k-points): 10 s on 4 vCPUs (AMD EPYC).", "Together these used 2.7 vCPU-hours."]}}